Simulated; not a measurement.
{"formula": "Na2MnO2", "space_group": "C2/c", "property": "magnetic ordering temperature, exchange couplings and magnons", "method": {"name": "r²SCAN linear response, with a classical Monte Carlo", "program": "The DFT code and UppASD 6.0.2"}, "notes": ["The spins are turned slightly, with all the electrons free to relax, and the energy is mapped on E = −Σ J e·e over pairs of unit vectors, so a positive J favours parallel spins.", "The magnons are from linear spin-wave theory without anisotropy.", "The response leaves out the U with which the crystal was relaxed.", "The Curie–Weiss temperature is much rougher than an ordering temperature, and can have the wrong sign where couplings compete.", "A coupling's neighbours are the number of such pairs that an atom of its first site has, on average.", "With the same couplings, quantum spins S would have mean-field and Curie–Weiss temperatures (S + 1)/S times as large as these classical ones.", "An element's sites are numbered as they come in the structure.", "The remaining notes are on the crystal's structure and ground state.", "In our tests on oxides of divalent Mn or Ni, the gap in r²SCAN with a U was mostly too narrow, by up to 1.8 eV.", "r²SCAN+U can choose the wrong magnetic order, or give one to a crystal that really has none."], "structure": {"cell": {"a": 12.446, "b": 11.942, "c": 6.082, "beta": 118.1}, "sites": [["Na", "4e", 0, 0.0621, 0.25], ["Na", "4e", 0, 0.8049, 0.25], ["Na", "8f", 0.1037, 0.4263, 0.7281], ["Na", "8f", 0.1987, 0.2045, 0.2605], ["Mn", "4e", 0, 0.3191, 0.25], ["Mn", "8f", 0.2114, 0.0789, 0.743], ["O", "8f", 0.1021, 0.3855, 0.0981], ["O", "8f", 0.1138, 0.2142, 0.533], ["O", "8f", 0.1615, 0.0574, 0.0146]], "relaxed_in": "r²SCAN+U (U = 1.7 eV on Mn)", "starting_structure": "a calculated one from the Materials Project"}, "values": {"neel_temperature_K": 270, "mean_field_temperature_K": 440, "curie_weiss_temperature_K": -432, "model_keeps_the_order": true, "magnon_bandwidth_meV": 49, "fastest_magnon_speed_km_per_s": 15, "mean_spins_with_what_they_induce_μB": {"Mn1": 4.89, "Mn2": 4.88}, "chief_couplings": [{"pair": "Mn2–Mn2", "distance_Å": 3.58, "neighbours": 2, "spins": "opposed", "J_meV": -33.8}, {"pair": "Mn1–Mn2", "distance_Å": 3.77, "neighbours": 2, "spins": "opposed", "J_meV": -20.7}, {"pair": "Mn1–Mn2", "distance_Å": 4.09, "neighbours": 2, "spins": "opposed", "J_meV": -29.4}, {"pair": "Mn1–Mn2", "distance_Å": 4.65, "neighbours": 2, "spins": "parallel", "J_meV": -0.9}, {"pair": "Mn1–Mn1", "distance_Å": 5.28, "neighbours": 2, "spins": "opposed", "J_meV": -1.9}]}, "ground_state": {"method": "r²SCAN+U", "program": "dft", "energy_above_hull_meV_per_atom": 0, "magnetic_order": "antiferromagnetic"}, "notes_on_the_results": {"notes": ["In this calculation it is an insulator.", "All of one atom's couplings add up to: Mn1 +104, Mn2 +118 meV. In such a sum each counts as positive where it favours this order. The model fades them out between 7 and 14 Å, and each sum is of the faded ones, though the chief couplings are given whole. In the model, parallel spins lie 113 meV per spin above this order, with the structure held.", "In the model this order is stable against every small turn, so no spiral, canting or other order lies lower.", "The response is on a k-mesh of 45 points, with a smearing of 0.05 eV.", "For Cr, Mn, Fe and Ni, r²SCAN's couplings are usually too strong (judging by Alaei et al., arXiv:2504.15764). Classical spins order too low, which partly hides that in the temperature."]}, "run_times": {"this_property": ["r²SCAN single point (60 atoms, 24 k-points, spin-polarised, light settings): 21 s on 16 vCPUs (AMD EPYC).", "r²SCAN single point with exchange couplings (60 atoms, 45 k-points, spin-polarised): 5.9 min on 16 vCPUs (AMD EPYC).", "UppASD, classical Heisenberg Monte Carlo temperature scan with the model's ground state and spin waves (12 spins and 1,064 couplings per cell, supercells of some thousands of spins): 2.0 min on 2 vCPUs (AMD EPYC).", "Together these used 1.7 vCPU-hours."]}}